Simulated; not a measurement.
{"formula": "GdCuO2", "space_group": "R-3m", "property": "refractive index and optical absorption", "method": {"name": "r²SCAN by independent particles, moved to HSE06's gap, without excitons, local fields, phonons or spin–orbit coupling", "program": "dft", "known_error": "We have no test on magnets, and in our tests on 54 other crystals with direct gaps over 1.2 eV, it missed the refractive index measured below the gap by 3% on average."}, "notes": ["In a magnet one shift for all transitions is crude, and those within an ion's own shell, which colour many such crystals, are missing. r²SCAN misplaces the f levels of Gd, so the transitions from or to them are unreliable.", "The onsets share the error of HSE06's gap. In our tests on 80 compounds of Cu or Ag, HSE06 missed the measured gap by 0.35 eV on average, and was usually too narrow.", "The remaining notes are on the crystal's structure and ground state.", "r²SCAN binds monovalent Cu in oxides too weakly against divalent Cu and the metal, by about 0.1 eV for each Cu atom in our test against measurement. So it makes Cu₂O unstable against CuO and Cu, though the real one is stable.", "The gap in r²SCAN is typically 20 to 30% too narrow, by our tests.", "r²SCAN can choose the wrong magnetic order, or give one to a crystal that really has none."], "caution": "Some of these results are doubtful; see the notes after them.", "structure": {"cell": {"a": 3.612, "c": 16.998}, "sites": [["Gd", "3a", 0, 0, 0], ["Cu", "3b", 0, 0, 0.5], ["O", "6c", 0, 0, 0.3939]], "relaxed_in": "r²SCAN", "starting_structure": "a calculated one, made by putting other elements into a structure from the Materials Project or the Crystallography Open Database and relaxing it with the learned potential PET-OMat"}, "values": {"refractive_index_at_long_wavelengths": 2.09, "electronic_permittivity": 4.39, "refractive_index_at_589_nm": 2.18, "refractive_index_at_589_nm_by_polarisation": {"across c": 2.24, "along c": 2.07}, "birefringence_at_long_wavelengths": 0.134, "birefringence_at_589_nm": 0.172, "abbe_number": 16, "onset_of_direct_absorption_at_1_per_μm_eV": 3.99, "onset_above_band_gap_eV": 0.1, "onset_of_direct_absorption_at_10_per_μm_eV": 4.05, "direct_absorption_at_589_nm_per_μm": 0, "efficiency_of_an_ideal_solar_cell_0.5_μm_thick_by_direct_absorption_percent": 0.0}, "ground_state": {"method": "r²SCAN", "program": "dft", "energy_above_hull_meV_per_atom": 22, "magnetic_order": "antiferromagnetic"}, "notes_on_the_results": {"notes": ["Every transition is moved up by 1.03 eV, which makes the least direct gap 3.99 eV, as in HSE06. The band gap in HSE06 is 3.89 eV, and without phonons nothing is absorbed between the two.", "The transition across r²SCAN's least direct gap is allowed: its Kane energy 2|p|²/m is 2.14 eV, as a mean over polarisations (2.8 across c and 0.88 along c).", "Up to 11 eV, the mean ε₂, smoothed, has peaks of 7.5 at 4.6 eV, 2.6 at 6.1 eV, 3.4 at 7.3 eV and 4.0 at 8.8 eV.", "The order of its spins splits polarisations that the given structure makes alike, so the spread of the onsets is unsure, and the birefringence may owe something to that order."]}, "run_times": {"this_property": ["HSE06 single point with band energies (8 atoms, 64 k-points, bands at 2 k-points, spin-polarised): 29 s on 16 vCPUs (AMD EPYC).", "r²SCAN single point with independent-particle optics, 2 runs (8 atoms, 392 k-points, spin-polarised): 24 s (1 k-point for the optics, 38 empty bands) and 6.6 min (51 empty bands) on 16 vCPUs (AMD EPYC).", "Together these used 2.0 vCPU-hours."]}}